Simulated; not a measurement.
{"formula": "AuCl", "space_group": "I4_1/amd", "property": "shifts of the vibrations at Γ with pressure", "method": {"name": "harmonic modes at Γ, from force constants by displacements in r²SCAN+rVV10, in cells with 2% less and more volume, with the shape and atoms relaxed", "program": "The DFT code, with our own scripts for the modes and their slopes", "known_error": "In our tests on 14 insulators without moments, half of 62 measured slopes, all under 10 cm⁻¹ per GPa, were met within 0.4, and nine in ten within 1.1."}, "notes": ["A Grüneisen parameter is −d ln ν/d ln V, and a slope is that times the frequency over the bulk modulus, both at zero pressure and 0 K.", "Under 50 cm⁻¹ neither a Grüneisen parameter nor a slope counts as a value, since a small error in the forces can change them much.", "In our tests, two codes' Grüneisen parameters differed by up to 0.15 for lines above 170 cm⁻¹, and mostly by up to 0.4 for those from 90 to 150, and none under 90 was compared. For a line near 90 cm⁻¹ that pressure softens fast, they were −5.9 and −4.4.", "Polar modes are taken at their transverse frequencies.", "Wavevectors q are in the reciprocal axes of the conventional cell.", "The values leave out spin–orbit coupling.", "The remaining notes are on the crystal's structure and ground state.", "In our tests on compounds of Rh, Ir, Pd, Pt or Au with oxygen or a halogen, the gap in r²SCAN+rVV10 was typically 30 to 50% narrower than HSE06's, which may itself be too wide.", "With spin–orbit coupling a gap in r²SCAN+rVV10 is usually too narrow, so it needn't be nearer the real one than the gap without."], "caution": "Some of these results are doubtful; see the notes after them.", "structure": {"origin_choice": 2, "cell": {"a": 6.723, "c": 8.588}, "sites": [["Au", "8c", 0, 0, 0], ["Cl", "8e", 0, 0.25, 0.1844]], "relaxed_in": "r²SCAN+rVV10", "starting_structure": "a calculated one from the Materials Project"}, "values": {"highest_mode_slope_cm-1_per_GPa": 8.7, "highest_mode_gruneisen_parameter": 0.6, "least_gruneisen_parameter_of_modes_from_50_cm-1": -2.3, "modes": [{"frequency_cm-1": 42, "symmetry": "Eu", "allowed_in": "infrared", "gruneisen_parameter": null, "slope_cm-1_per_GPa": null, "kinetic_energy_and_motion": "Au 96%"}, {"frequency_cm-1": 44, "symmetry": "A1u", "allowed_in": "neither Raman nor infrared", "gruneisen_parameter": null, "slope_cm-1_per_GPa": null, "kinetic_energy_and_motion": "Au 100%"}, {"frequency_cm-1": 48, "symmetry": "B1u", "allowed_in": "neither Raman nor infrared", "gruneisen_parameter": null, "slope_cm-1_per_GPa": null, "kinetic_energy_and_motion": "Au 100%"}, {"frequency_cm-1": 50, "symmetry": "Eu", "allowed_in": "infrared", "gruneisen_parameter": null, "slope_cm-1_per_GPa": null, "kinetic_energy_and_motion": "Au 83%, Cl 17%"}, {"frequency_cm-1": 58, "symmetry": "B2u", "allowed_in": "neither Raman nor infrared", "gruneisen_parameter": 3.0, "slope_cm-1_per_GPa": 7.5, "kinetic_energy_and_motion": "Au 93%"}, {"frequency_cm-1": 67, "symmetry": "A2u", "allowed_in": "infrared", "gruneisen_parameter": -2.3, "slope_cm-1_per_GPa": -6.9, "kinetic_energy_and_motion": "Au 89%"}, {"frequency_cm-1": 74, "symmetry": "B2u", "allowed_in": "neither Raman nor infrared", "gruneisen_parameter": 0.0, "slope_cm-1_per_GPa": 0.0, "kinetic_energy_and_motion": "Au 86%"}, {"frequency_cm-1": 107, "symmetry": "Eg", "allowed_in": "Raman", "gruneisen_parameter": 3.6, "slope_cm-1_per_GPa": 17.0, "kinetic_energy_and_motion": "Cl 100%"}, {"frequency_cm-1": 111, "symmetry": "Eu", "allowed_in": "infrared", "gruneisen_parameter": -0.6, "slope_cm-1_per_GPa": -3.0, "kinetic_energy_and_motion": "Cl 86%"}, {"frequency_cm-1": 277, "symmetry": "B1g", "allowed_in": "Raman", "gruneisen_parameter": 0.43, "slope_cm-1_per_GPa": 5.2, "kinetic_energy_and_motion": "Cl 100%; stretches Au–Cl"}, {"frequency_cm-1": 286, "symmetry": "Eg", "allowed_in": "Raman", "gruneisen_parameter": -0.37, "slope_cm-1_per_GPa": -4.7, "kinetic_energy_and_motion": "Cl 100%; stretches Au–Cl"}, {"frequency_cm-1": 293, "symmetry": "A1g", "allowed_in": "Raman", "gruneisen_parameter": 0.72, "slope_cm-1_per_GPa": 9.3, "kinetic_energy_and_motion": "Cl 100%; stretches Au–Cl"}, {"frequency_cm-1": 313, "symmetry": "A2u", "allowed_in": "infrared", "gruneisen_parameter": 0.33, "slope_cm-1_per_GPa": 4.6, "kinetic_energy_and_motion": "Cl 74%, Au 26%; stretches Au–Cl"}, {"frequency_cm-1": 319, "symmetry": "Eu", "allowed_in": "infrared", "gruneisen_parameter": -0.15, "slope_cm-1_per_GPa": -2.0, "kinetic_energy_and_motion": "Cl 78%, Au 22%; stretches Au–Cl"}, {"frequency_cm-1": 327, "symmetry": "B2u", "allowed_in": "neither Raman nor infrared", "gruneisen_parameter": 0.6, "slope_cm-1_per_GPa": 8.7, "kinetic_energy_and_motion": "Cl 78%, Au 22%; stretches Au–Cl"}], "bulk_modulus_GPa": 23, "percent_change_of_axes_for_1_percent_of_volume": {"a": 0.47, "c": 0.06}}, "ground_state": {"method": "r²SCAN+rVV10", "program": "dft", "energy_above_hull_meV_per_atom": 9, "magnetic_order": "none"}, "notes_on_the_results": {"notes": ["Its harmonic spectrum, by frozen waves, has a mode of 18i cm⁻¹ at the zone-boundary point q = (0, 0, 1), so the crystal may distort at 0 K, and all of this is for the undistorted structure."]}, "run_times": {"this_property": ["r²SCAN+rVV10 relaxation in a fixed cell, 5 runs (8 atoms, 192 k-points): from 5 s (1 step) to 9 s (3 steps) on 16 vCPUs (AMD EPYC), summing to 36 s.", "r²SCAN+rVV10 finite-difference Γ-point phonons with their ground state, 3 runs (8 atoms, 72 k-points): 28 to 52 s each on 16 vCPUs (Intel Xeon), summing to 1.9 min.", "Together these used 40 vCPU-minutes."]}}